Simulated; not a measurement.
{"formula": "Na3SF", "space_group": "Pnma", "property": "effective masses", "method": {"name": "r²SCAN without spin–orbit coupling or phonons, as the bare bands' conductivity masses, averaged over each edge's carriers at 300 K", "program": "The DFT code and BoltzTraP2 26.3.1", "known_error": "In our tests against HSE06 with spin–orbit coupling, r²SCAN's mean masses were 8% off for the electrons of 12 semiconductors and 13% off for the holes of nine, which were mostly too light."}, "notes": ["A carrier's mass is the harmonic mean over directions.", "The distance to the next band is the least at one k-point, among the states within 0.1 eV of the edge.", "Coordinates of k are in the reciprocal axes of the conventional cell.", "The remaining notes are on the crystal's structure and ground state.", "The gap in r²SCAN is typically 20 to 30% too narrow, by our tests."], "values": {"electron_mass_mₑ": 0.35, "electron_masses_by_direction_mₑ": {"along a": 0.35, "along c": 0.35, "along b": 0.36}, "electron_density_of_states_mass_mₑ": 0.35, "effective_density_of_conduction_states_at_300_K_per_cm3": 5.1e+18, "conduction_bottom_at": "Γ", "distance_to_the_next_conduction_band_eV": 1.7, "hole_mass_mₑ": 1.8, "hole_masses_by_direction_mₑ": {"along a": 1.3, "along c": 1.4, "along b": 5.6}, "hole_density_of_states_mass_mₑ": 6.3, "effective_density_of_valence_states_at_300_K_per_cm3": 4e+20, "valence_top_at": "zone-boundary point k = (0.5, 0, 0.5)", "distance_to_the_next_valence_band_eV": 0.0}, "structure": {"cell": {"a": 6.334, "b": 8.808, "c": 6.204}, "sites": [["Na", "4c", 0.0161, 0.25, 0.0623], ["Na", "8d", 0.2078, 0.0339, 0.7067], ["S", "4c", 0.4577, 0.25, 0.9931], ["F", "4a", 0, 0, 0]], "relaxed_in": "r²SCAN", "starting_structure": "a calculated one from the Open Quantum Materials Database"}, "ground_state": {"method": "r²SCAN", "program": "dft", "energy_above_hull_meV_per_atom": 38, "magnetic_order": "none"}, "notes_on_the_results": {"notes": ["Two bands meet at the valence top, to within 5 meV."]}, "run_times": {"this_property": ["r²SCAN single point with band energies, 6 runs (20 atoms, 36 k-points): from 8 s (bands at 219 k-points) to 39 s (bands at 252 k-points) on 16 vCPUs, summing to 2.0 min.", "r²SCAN single point with band energies (20 atoms, 36 k-points, bands at 1 k-point): 15 s on 4 vCPUs (Intel Xeon).", "BoltzTraP2, band interpolation and Boltzmann transport (20 atoms, 7 bands, 727 irreducible k-points): 15 s on 4 vCPUs (Intel Xeon).", "Together these used 35 vCPU-minutes."]}}